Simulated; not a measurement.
{"formula": "YScP2", "space_group": "P4/mmm", "property": "Bader charges", "method": {"name": "r²SCAN, with Bader's analysis of the density", "program": "our DFT code", "known_error": "In our tests on over 100 crystals, our DFT code's and VASP's mean charges of an element differed by 0.01 e in the median, and by about 0.3 e at most, in perchlorates, where our DFT code's match a calculation with all the electrons."}, "notes": ["A Bader charge is not an oxidation state: in a salt it's usually smaller, and in an alloy it also counts how the atoms share the space.", "Our own script averages the atoms' charges, and gives any maximum of the density on a bond between two like atoms of a non-metal or metalloid to those atoms.", "Electrons between the atoms, as in an electride, count as an atom's unless the density has a maximum there."], "values": {"mean_charges_e": {"Y": 1.82, "Sc": 1.74, "P": -1.78}, "mean_basin_volumes_Å3": {"Y": 14.2, "Sc": 11.3, "P": 29.2}}, "structure": {"cell": {"a": 3.904, "c": 5.513}, "sites": [["Y", "1a", 0, 0, 0], ["Sc", "1d", 0.5, 0.5, 0.5], ["P", "1b", 0, 0, 0.5], ["P", "1c", 0.5, 0.5, 0]], "relaxed_in": "r²SCAN", "starting_structure": "a calculated one from the Alexandria database"}, "ground_state": {"method": "r²SCAN", "program": "our DFT code", "energy_above_hull_meV_per_atom": 55, "magnetic_order": "none"}, "run_times": {"this_property": ["Our DFT code, r²SCAN single point with Bader charges (4 atoms, 2,592 k-points): 15 s on 4 vCPUs (AMD EPYC)."]}}